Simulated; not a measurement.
{"formula": "NbON", "space_group": "P2_1/c", "property": "point defect", "of": {"defect": "interstitial H"}, "method": {"name": "DD-RSH-CAM supercell at one k-point, with the atoms held where r²SCAN left them after a search in PBEsol, and corrected for its size", "program": "VASP 6.6.1, with our DFT code for the band gap and the permittivities, and pydefect 0.10.1 for the correction", "known_error": "Hydrogen's levels were 0.13 eV from measured ones on average in eight semiconductors."}, "notes": ["Charges from +1 to −1 were calculated, in a supercell of 96 atoms whose images lie 10.4 Å apart. There, at one mean-value k-point, away from Γ, VASP relaxed eleven defect structures with PBEsol, and then, with r²SCAN, the best at each charge that the defect held. A relaxation stops, often at its first step in the second functional, once it is predicted to gain under 4 meV more in the first or 8 meV in the second, and that gain is counted. One that runs out of steps may have up to 50 meV left. The size correction (after Kumagai and Oba) uses a static permittivity of 22 to 40 by axis.", "VASP then ran DD-RSH-CAM on three of the defect's structures and on the perfect cell, with the atoms held. Those are the states that were stable in r²SCAN or might become so, and the hybrid hasn't tested any other charge. The valence-band top is the perfect cell's highest level, moved by r²SCAN's step from its k-point to the true top, and the gap of 2.8 eV is DD-RSH-CAM's by our DFT code. DD-RSH-CAM's share of exact exchange falls from 100% at short range to 11% at long range, which is the inverse of the crystal's electronic permittivity, and is half way between at 0.3 Å. Where a band edge is made of d levels whose shell isn't full, DD-RSH-CAM's gap can be far too wide: by 1 to 3 eV in the monoxides from MnO to NiO (Liu et al., 2020, J. Phys.: Condens. Matter 32, 015502). In our tests it is 0.7 eV too wide in TiO₂, whose shell is empty, and in LiCoO₂, whose cobalt has no moment, it is 6.5 eV where HSE06 gives 4.2.", "Only its likeliest places were calculated, so a lower one may have been missed. Only the nearest neighbours are listed, so longer bonds may be left out.", "A shallow level's depth isn't the hybrid's own, since the model takes its mass and permittivity from the study in r²SCAN.", "The remaining notes are on the crystal's structure and ground state.", "The gap in r²SCAN is typically 20 to 30% too narrow, by our tests."], "caution": "Some of these results are doubtful; see the notes after them.", "values": {"host_band_gap_eV": 2.82, "stable_charges": [1, 0], "transition_levels": [{"charges": "+1/0", "above_valence_band_eV": 2.8, "below_conduction_band_eV": 0.02, "kind": "shallow donor"}]}, "structure": {"cell": {"a": 4.982, "b": 5.04, "c": 5.197, "beta": 99.72}, "sites": [["Nb", "4e", 0.2074, 0.0483, 0.2804], ["O", "4e", 0.4394, 0.1782, 0.6503], ["N", "4e", 0.0547, 0.7451, 0.5253]], "relaxed_in": "r²SCAN", "starting_structure": "a measured one from the Crystallography Open Database"}, "ground_state": {"method": "r²SCAN", "program": "our DFT code", "energy_above_hull_meV_per_atom": 0, "magnetic_order": "none"}, "notes_on_the_results": {"notes": ["As the Fermi level rises through the gap, the defect's charge goes from +1 to 0. (+1/0) is shallow: no deeper state of its electron was found, and a hydrogen-like model with a calculated band mass of 1.1 free-electron masses binds it by roughly 0.019 eV. No negative state was found to be stable in the gap (though the crossing (+1/−1) lies only 0.07 eV inside the conduction band).", "Counting from the valence-band top, the study from r²SCAN's energies, in HSE06's gap of 2.8 eV, has (+1/0) shallow, about 0.019 eV from the conduction-band bottom by a hydrogen-like model; (0/−1) at 2.76 eV. That puts (0/−1) 0.01 eV below HSE06's conduction-band bottom.", "At a charge of +1, it has 1 O at 0.99 Å.", "In DD-RSH-CAM some of the charge is in a band at a charge of 0, so that state is left out.", "These further numbers aren't settled. A state at a charge of 0 isn't counted, since some of the charge is in a band. If it is counted, then by DD-RSH-CAM's own states, at +1, 0 and −1, (+1/0) lies 0.19 eV below the conduction-band bottom. The energy of so spread an electron depends on the cell. At its one k-point, the perfect crystal's lowest empty level lies 0.01 eV above the conduction-band bottom, and the electron gains up to 0.19 eV by exchange with itself."]}, "run_times": {"this_property": ["Our DFT code, r²SCAN DFPT permittivity and Born charges with their ground state (12 atoms, 120 k-points, further k-points of its own for the field's response): 11 s on 16 vCPUs (AMD EPYC).", "Our DFT code, RPA@r²SCAN dielectric matrix at one q-point with its ground state (12 atoms, 4 k-points, 1,154 empty bands, 150 eV screening cutoff): 14 s on 16 vCPUs (AMD EPYC).", "Our DFT code, DD-RSH-CAM single point (12 atoms, 80 k-points): 46 s on 16 vCPUs (AMD EPYC).", "Our DFT code, DD-RSH-CAM's screened stand-in single point with band energies (12 atoms, 80 k-points, bands at 5 k-points): 89 s on 16 vCPUs (AMD EPYC).", "Our DFT code, r²SCAN single point (12 atoms, 80 k-points): 10 s on 4 vCPUs (Intel Xeon Platinum 8488C).", "Our DFT code, HSE06 single point with band energies (12 atoms, 80 k-points, bands at 5 k-points): 65 s on 16 vCPUs (AMD EPYC).", "Our DFT code, r²SCAN single point with band energies (12 atoms, 160 k-points, bands at 4 k-points): 11 s on 4 vCPUs (AMD EPYC).", "Our DFT code, r²SCAN DFPT Γ-point phonons, permittivity and Born charges with their ground state (12 atoms, 120 k-points, further k-points of its own for the field's response): 26 s on 16 vCPUs (AMD EPYC).", "pydefect, finite-size charge corrections, 16 runs: 2 to 3 s each on 4 vCPUs, summing to 40 s.", "Its runs, timed or not, include those on the perfect crystal, and the semilocal search for the defect's structures."]}}